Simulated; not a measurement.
{"formula": "Na3Mn3USe8", "space_group": "R-3m", "property": "relaxed structure and formation energy", "method": {"name": "r²SCAN", "program": "dft", "known_error": "On compounds of Pa to Cm in our tests, with or without rVV10, it missed over 50 measured formation enthalpies by 0.07 to 0.08 eV per atom and 147 volumes by 2.2% on average. Its competing phases and elements may have used any of our builds. Put on one zero, their energies agreed within 0.13 meV per atom in nine of ten, but about one magnetic run in fifty ended in another state."}, "notes": ["A learned potential took the relaxation's first steps, and DFT finished it. No distortion of lower symmetry was looked for, except any that an order of spins or orbitals brings, so the crystal may be unstable against one.", "The values with spin–orbit coupling rest on a further run, with no atom moved and the spins started along c. All the others leave it out. With Pa to Cm we haven't tested the coupling's effect on the formation energy against measurement, and it can differ much between functionals and between programs.", "The hull is built from a list of measured and predicted phases of these elements, in the same method. Most of those were relaxed by a learned potential and then loosely by DFT, which in a few left the potential's cell as it was.", "In our tests the cohesive energies of 22 transition metals missed by 0.4 eV per atom on average, and a compound carries its elements' errors in proportion.", "In our tests the cohesive energies of Th to Cm missed by up to 1 eV per atom.", "The states at the Fermi level are averaged over about 0.1 eV.", "A label such as Se1 counts that element's sites, in the structure's order.", "Our list of phases has no other structure of this formula, so none was compared.", "A partly filled 5f shell has several states in r²SCAN, and a calculation can end in one that is up to 0.1 eV per atom above the lowest, with another gap and another ranking of the magnetic orders.", "The moments on uranium are the spins alone, without the orbital moment, which opposes the spin and is usually as large or larger. The real moments on uranium, and their order, may be quite different, or they may vanish.", "Uranium has no stable isotope, so this crystal is radioactive.", "r²SCAN puts the filled 5f levels of uranium too high and the empty ones too low, which can close a gap, and then makes its magnetic order unreliable.", "Without a U, r²SCAN can turn an insulating sulfide or selenide with moments into a metal, as r²SCAN did GaV₄S₈ in our tests, though most such metals had no gap in HSE06 either.", "r²SCAN can give a metal moments that are too large, or that the real one lacks, and can choose the wrong order."], "caution": "Some of these results are doubtful; see the notes after them.", "values": {"formation_energy_eV_per_atom": -1.134, "energy_above_hull_meV_per_atom": 34, "cohesive_energy_eV_per_atom": 3.71, "band_gap_eV": 0.0, "states_at_fermi_level_per_eV_per_atom": 0.38, "unenhanced_sommerfeld_coefficient_mJ_per_K2_per_mol_of_atoms": 0.89, "density_g_per_cm3": 5.15, "volume_Å3_per_atom": 23.74, "magnetic_order": "ferromagnetic", "kind_of_order_is_decided_in_this_method": false, "net_moment_μB_per_formula_unit": 14.0, "formation_energy_with_spin_orbit_eV_per_atom": -1.127, "band_gap_with_spin_orbit_eV": 0.0, "states_at_fermi_level_with_spin_orbit_per_eV_per_atom": 0.37, "dimensions_of_bonding": 3, "is_polar": false, "nearest_neighbours_Å": {"Mn–Se": 2.63, "U–Se": 2.76, "Na–Se": 2.99}, "neighbours": {"Na": "6 Se (4 at 2.99 and 2 at 3.03 Å) [NaSe₆ octahedron, angles 79 to 101°]", "Mn": "6 Se (2 at 2.63 and 4 at 2.66 Å) [MnSe₆ octahedron]", "U": "6 Se at 2.76 Å [USe₆ octahedron]", "Se1": "3 Mn at 2.63 Å and 3 Na at 3.03 Å", "Se2": "2 Mn at 2.66 Å, 1 U at 2.76 Å and 2 Na at 2.99 Å"}, "shortest_distances_of_other_pairs_Å": {"Na–Na": 3.83, "Mn–Mn": 3.83, "Mn–U": 3.83}, "lowest_mixture_of_other_formulas": [{"formula": "Na3Mn2USe6", "space_group": "C2/m", "share_of_atoms": 0.8, "formation_energy_eV_per_atom": -1.291, "structure_is_from": "Alexandria"}, {"formula": "MnSe2", "space_group": "P-3m1", "share_of_atoms": 0.2, "formation_energy_eV_per_atom": -0.675, "structure_is_by_analogy": true}], "energy_above_that_mixture_meV_per_atom": 34}, "structure": {"cell": {"a": 7.669, "c": 20.976}, "sites": [["Na", "9d", 0.5, 0, 0.5], ["Mn", "9e", 0.5, 0, 0], ["U", "3a", 0, 0, 0], ["Se", "6c", 0, 0, 0.2654], ["Se", "18h", 0.1601, 0.8399, 0.5936]], "relaxed_in": "r²SCAN", "before_relaxation": {"source": "a calculated one from the Alexandria database", "space_group": "R-3m", "cell": {"a": 7.669, "c": 21.182}, "sites": [["Na", "9d", 0.5, 0, 0.5], ["Mn", "9e", 0.5, 0, 0], ["U", "3a", 0, 0, 0], ["Se", "6c", 0, 0, 0.2659], ["Se", "18h", 0.1592, 0.8408, 0.5952]]}}, "notes_on_the_results": {"notes": ["Through its 6 Se, Na shares edges with 4 Na, 4 Mn and 2 U, and corners with 6 Mn. Through its 6 Se, Mn shares edges with 4 Na, 4 Mn and 2 U, and corners with 6 Na. Through its 6 Se, U shares edges with 6 Na and 6 Mn.", "The formation energy is relative to bcc Na, antiferromagnetic δ-Mn (lower in r²SCAN than its usual form), α-U and trigonal Se.", "The MnSe₂ in the mixture lies 46 meV per atom below a measured form, which is in space group Pa-3 (COD 1010097).", "The magnetic order is undecided, since the lowest states are too close to rank with confidence."]}, "run_times": {"relaxation_and_ground_state": ["The learned potential PET-OMat, first guess at the structure, which DFT may not use (15 atoms): 7 s on 4 vCPUs (AMD EPYC).", "r²SCAN single point, 3 runs (15 atoms, spin-polarised): from 54 s (3×3×3 k-mesh) to 2.0 min (100 k-points, light settings) on 4 vCPUs (Intel Xeon), summing to 4.5 min.", "r²SCAN single point, 11 runs (spin-polarised): from 35 s (15 atoms, 128 k-points, light settings) to 9.4 min (30 atoms, 64 k-points, light settings) on 16 vCPUs (Intel Xeon), summing to 32 min.", "r²SCAN relaxation, 2 runs (15 atoms, 5×5×5 k-mesh, spin-polarised): 2.8 min (6 steps) and 6.4 min (8 steps) on 16 vCPUs (Intel Xeon).", "r²SCAN single point (15 atoms, 98 k-points, spin-polarised, light settings): 33 s on 4 vCPUs (Intel Xeon).", "r²SCAN single point, 3 runs (30 atoms, spin-polarised, light settings): from 13 s (49 k-points) to 38 s (64 k-points) on 16 vCPUs (Intel Xeon), summing to 86 s.", "r²SCAN single point with band energies, 2 runs (15 atoms, 400 k-points, spin-polarised): 2.1 min (bands at 90 k-points) and 2.2 min (bands at 19 k-points) on 16 vCPUs (Intel Xeon).", "r²SCAN single point with density of states (15 atoms, 4×4×4 k-mesh, 8×8×8 k-mesh for the density of states, spin-polarised): 46 s on 16 vCPUs (Intel Xeon).", "r²SCAN+SOC single point with density of states (15 atoms, 4×4×4 k-mesh, 8×8×8 k-mesh for the density of states): 1.7 min on 16 vCPUs (Intel Xeon).", "Together these used 14 vCPU-hours."]}}